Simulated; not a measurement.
{"series": "A molecule breaks one of a surface atom's bonds (the etchant: HF; the proton's relay: H₂O; the surface: β-Si₃N₄(0001) with 6.0 NH₂ and 6.0 NH per nm²; the site: 1; the bond: to *NH (a back bond); the atom's end groups: F; the atom's bonds to the solid: 3)", "what_changes": "the strain, in %", "about": "These values are gathered from the members' own records, and the series may have further members that aren't given here. A pair of members is compared in the methods that have both. The methods disagree on it if two put it in opposite orders, each by more than any stated margin, and it's otherwise too close to tell if one is within that margin. Signs are counted likewise. A percentage is null where the mean size is within the margin. Agreement between methods doesn't show that they're right.", "quantities": [{"quantity": "the barrier from the lowest earlier minimum on the surface to the saddle, in eV", "methods_and_checks": [{"for": ["-4", "-2", "4"], "about": "Plane-wave PAW DFT on slabs in VASP 6.6.1, with no zero-point terms. A learned potential proposed the structures, r²SCAN+rVV10 converged them, and any other method is a single point on those. Where 17 saddles from the same search were set against experiments, mostly for small molecules on silicon and metals, r²SCAN+rVV10's energy from the gas was off by 0.38 eV on average (70% of their mean size), and too low in 16. Against seven measured activation energies of eliminations from silanes, halodisilanes and germanes in the gas, r²SCAN+rVV10 with zero-point terms was off by 0.18 eV on average (8%), and missed our mark on the changes between like reactions (0.28 eV off, or about 100% of their mean size). On those molecules ωB97M-V (7%) and CCSD(T) (5%) met our marks. The highest step of one atom's removal didn't predict the measured activation energies of eight whole etches of Si and SiO₂, and missed our mark. Three of those, all by halogens or their atoms, had a stage for which no path to a stable product was found, and the other five were off by 0.8 eV on average (about 80%). These checks, and any counts of repeated searches, are from calculations in our DFT code, another code. The quickest 26 of 28 steps that were searched afresh in both codes had the same sort of outcome, though in one a search found only a part of the path. Their r²SCAN+rVV10 barriers and other energies differed by a mean 0.018 eV (under 2%), and by at most 0.05 eV but for two reaction energies (0.13 and 0.28 eV), whose searches probably found different products. The other 2 weren't compared. RPBE has no dispersion term, so can put a state that dispersion binds, as it does a large adsorbed molecule, far too high. The methods' agreement is therefore also counted without it. A value “on a cluster” is a hybrid's on the slab, corrected to the named method on a cluster that is cut from it, and so isn't independent of that hybrid's."}, {"for": ["2"], "about": "Plane-wave PAW DFT on slabs in VASP 6.6.1, with no zero-point terms. A learned potential proposed the structures, r²SCAN+rVV10 converged them, and any other method is a single point on those. Where 17 saddles from the same search were set against experiments, mostly for small molecules on silicon and metals, r²SCAN+rVV10's energy from the gas was off by 0.38 eV on average (70% of their mean size), and too low in 16. Against seven measured activation energies of eliminations from silanes, halodisilanes and germanes in the gas, r²SCAN+rVV10 with zero-point terms was off by 0.18 eV on average (8%), and missed our mark on the changes between like reactions (0.28 eV off, or about 100% of their mean size). On those molecules ωB97M-V (7%) and CCSD(T) (5%) met our marks. The highest step of one atom's removal didn't predict the measured activation energies of eight whole etches of Si and SiO₂, and missed our mark. Three of those, all by halogens or their atoms, had a stage for which no path to a stable product was found, and the other five were off by 0.8 eV on average (about 80%). These checks, and any counts of repeated searches, are from calculations in our DFT code, another code. The quickest 26 of 28 steps that were searched afresh in both codes had the same sort of outcome, though in one a search found only a part of the path. Their r²SCAN+rVV10 barriers and other energies differed by a mean 0.018 eV (under 2%), and by at most 0.05 eV but for two reaction energies (0.13 and 0.28 eV), whose searches probably found different products. The other 2 weren't compared. RPBE has no dispersion term, so can put a state that dispersion binds, as it does a large adsorbed molecule, far too high. The methods' agreement is therefore also counted without it."}], "members": [{"member": "-4", "note": "Its own record lists a doubt. The bond may stay as a dative one, so this is an addition across it.", "r²SCAN+rVV10": 1.45, "CCSD(T) on a cluster": 1.75, "HSE06-D3(BJ)": 1.55, "rev-vdW-DF2": 1.44, "RPBE": 1.6, "ωB97M-V on a cluster": 1.68}, {"member": "-2", "note": "Its own record lists a doubt. The bond may stay as a dative one, so this is an addition across it.", "r²SCAN+rVV10": 1.27, "CCSD(T) on a cluster": 1.54, "HSE06-D3(BJ)": 1.42, "rev-vdW-DF2": 1.29, "RPBE": 1.59, "ωB97M-V on a cluster": 1.5}, {"member": "2", "note": "No path was found. The bond may stay as a dative one, so this is an addition across it."}, {"member": "4", "note": "Only a part of the step has a saddle. The bond may stay as a dative one, so this is an addition across it."}], "agreement": {"margin": 0.03, "all methods but CCSD(T) on a cluster and RPBE and ωB97M-V on a cluster": {"on_each_member's_sign": {"agree": 2, "disagree": 0}, "on_each_pair's_order": {"agree": 1, "disagree": 0}}, "all methods": {"on_each_member's_sign": {"agree": 2, "disagree": 0}, "on_each_pair's_order": {"agree": 0, "disagree": 0, "too_close_to_tell": 1}}, "HSE06-D3(BJ) against r²SCAN+rVV10": {"on_each_member's_sign": {"agree": 2, "disagree": 0}, "on_each_pair's_order": {"agree": 1, "disagree": 0}, "mean_difference": 0.125, "mean_absolute_difference_as_percent_of_the_mean_size": 9.2, "mean_absolute_difference_in_changes_between_members_as_percent_of_their_mean_size": 27.8}, "rev-vdW-DF2 against r²SCAN+rVV10": {"on_each_member's_sign": {"agree": 2, "disagree": 0}, "on_each_pair's_order": {"agree": 1, "disagree": 0}, "mean_difference": 0.005, "mean_absolute_difference_as_percent_of_the_mean_size": 1.1, "mean_absolute_difference_in_changes_between_members_as_percent_of_their_mean_size": 16.7}, "CCSD(T) on a cluster against r²SCAN+rVV10": {"on_each_member's_sign": {"agree": 2, "disagree": 0}, "on_each_pair's_order": {"agree": 1, "disagree": 0}, "mean_difference": 0.285, "mean_absolute_difference_as_percent_of_the_mean_size": 21.0, "mean_absolute_difference_in_changes_between_members_as_percent_of_their_mean_size": 16.7}, "RPBE against r²SCAN+rVV10": {"on_each_member's_sign": {"agree": 2, "disagree": 0}, "on_each_pair's_order": {"agree": 0, "disagree": 0, "too_close_to_tell": 1}, "mean_difference": 0.235, "mean_absolute_difference_as_percent_of_the_mean_size": 17.3, "mean_absolute_difference_in_changes_between_members_as_percent_of_their_mean_size": 94.4}, "ωB97M-V on a cluster against r²SCAN+rVV10": {"on_each_member's_sign": {"agree": 2, "disagree": 0}, "on_each_pair's_order": {"agree": 1, "disagree": 0}, "mean_difference": 0.23, "mean_absolute_difference_as_percent_of_the_mean_size": 16.9, "mean_absolute_difference_in_changes_between_members_as_percent_of_their_mean_size": 0.0}}}, {"quantity": "the largest rise on the whole way from the reactants to the products, any desorption included, in eV", "methods_and_checks": [{"for": ["-4", "-2", "4"], "about": "Plane-wave PAW DFT on slabs in VASP 6.6.1, with no zero-point terms. A learned potential proposed the structures, r²SCAN+rVV10 converged them, and any other method is a single point on those. Where 17 saddles from the same search were set against experiments, mostly for small molecules on silicon and metals, r²SCAN+rVV10's energy from the gas was off by 0.38 eV on average (70% of their mean size), and too low in 16. Against seven measured activation energies of eliminations from silanes, halodisilanes and germanes in the gas, r²SCAN+rVV10 with zero-point terms was off by 0.18 eV on average (8%), and missed our mark on the changes between like reactions (0.28 eV off, or about 100% of their mean size). On those molecules ωB97M-V (7%) and CCSD(T) (5%) met our marks. The highest step of one atom's removal didn't predict the measured activation energies of eight whole etches of Si and SiO₂, and missed our mark. Three of those, all by halogens or their atoms, had a stage for which no path to a stable product was found, and the other five were off by 0.8 eV on average (about 80%). These checks, and any counts of repeated searches, are from calculations in our DFT code, another code. The quickest 26 of 28 steps that were searched afresh in both codes had the same sort of outcome, though in one a search found only a part of the path. Their r²SCAN+rVV10 barriers and other energies differed by a mean 0.018 eV (under 2%), and by at most 0.05 eV but for two reaction energies (0.13 and 0.28 eV), whose searches probably found different products. The other 2 weren't compared. RPBE has no dispersion term, so can put a state that dispersion binds, as it does a large adsorbed molecule, far too high. The methods' agreement is therefore also counted without it. A value “on a cluster” is a hybrid's on the slab, corrected to the named method on a cluster that is cut from it, and so isn't independent of that hybrid's."}, {"for": ["2"], "about": "Plane-wave PAW DFT on slabs in VASP 6.6.1, with no zero-point terms. A learned potential proposed the structures, r²SCAN+rVV10 converged them, and any other method is a single point on those. Where 17 saddles from the same search were set against experiments, mostly for small molecules on silicon and metals, r²SCAN+rVV10's energy from the gas was off by 0.38 eV on average (70% of their mean size), and too low in 16. Against seven measured activation energies of eliminations from silanes, halodisilanes and germanes in the gas, r²SCAN+rVV10 with zero-point terms was off by 0.18 eV on average (8%), and missed our mark on the changes between like reactions (0.28 eV off, or about 100% of their mean size). On those molecules ωB97M-V (7%) and CCSD(T) (5%) met our marks. The highest step of one atom's removal didn't predict the measured activation energies of eight whole etches of Si and SiO₂, and missed our mark. Three of those, all by halogens or their atoms, had a stage for which no path to a stable product was found, and the other five were off by 0.8 eV on average (about 80%). These checks, and any counts of repeated searches, are from calculations in our DFT code, another code. The quickest 26 of 28 steps that were searched afresh in both codes had the same sort of outcome, though in one a search found only a part of the path. Their r²SCAN+rVV10 barriers and other energies differed by a mean 0.018 eV (under 2%), and by at most 0.05 eV but for two reaction energies (0.13 and 0.28 eV), whose searches probably found different products. The other 2 weren't compared. RPBE has no dispersion term, so can put a state that dispersion binds, as it does a large adsorbed molecule, far too high. The methods' agreement is therefore also counted without it."}], "members": [{"member": "-4", "note": "Its own record lists a doubt. The bond may stay as a dative one, so this is an addition across it. It includes the relay's own desorption.", "r²SCAN+rVV10": 1.68, "CCSD(T) on a cluster": 1.77, "HSE06-D3(BJ)": 1.72, "rev-vdW-DF2": 1.64, "RPBE": 1.6, "ωB97M-V on a cluster": 1.74}, {"member": "-2", "note": "Its own record lists a doubt. The bond may stay as a dative one, so this is an addition across it. It includes the relay's own desorption.", "r²SCAN+rVV10": 1.53, "CCSD(T) on a cluster": 1.59, "HSE06-D3(BJ)": 1.6, "rev-vdW-DF2": 1.52, "RPBE": 1.59, "ωB97M-V on a cluster": 1.57}, {"member": "2", "note": "No path was found. The bond may stay as a dative one, so this is an addition across it."}, {"member": "4", "note": "Its own record lists a doubt. The bond may stay as a dative one, so this is an addition across it. It includes the relay's own desorption.", "r²SCAN+rVV10": 1.37, "CCSD(T) on a cluster": 1.59, "HSE06-D3(BJ)": 1.39, "rev-vdW-DF2": 1.33, "RPBE": 1.33, "ωB97M-V on a cluster": 1.49}], "agreement": {"margin": 0.03, "all methods but CCSD(T) on a cluster and RPBE and ωB97M-V on a cluster": {"on_each_member's_sign": {"agree": 3, "disagree": 0}, "on_each_pair's_order": {"agree": 3, "disagree": 0}}, "all methods": {"on_each_member's_sign": {"agree": 3, "disagree": 0}, "on_each_pair's_order": {"agree": 1, "disagree": 0, "too_close_to_tell": 2}}, "HSE06-D3(BJ) against r²SCAN+rVV10": {"on_each_member's_sign": {"agree": 3, "disagree": 0}, "on_each_pair's_order": {"agree": 3, "disagree": 0}, "mean_difference": 0.0433, "mean_absolute_difference_as_percent_of_the_mean_size": 2.8, "mean_absolute_difference_in_changes_between_members_as_percent_of_their_mean_size": 16.1}, "rev-vdW-DF2 against r²SCAN+rVV10": {"on_each_member's_sign": {"agree": 3, "disagree": 0}, "on_each_pair's_order": {"agree": 3, "disagree": 0}, "mean_difference": -0.03, "mean_absolute_difference_as_percent_of_the_mean_size": 2.0, "mean_absolute_difference_in_changes_between_members_as_percent_of_their_mean_size": 9.7}, "CCSD(T) on a cluster against r²SCAN+rVV10": {"on_each_member's_sign": {"agree": 3, "disagree": 0}, "on_each_pair's_order": {"agree": 2, "disagree": 0, "too_close_to_tell": 1}, "mean_difference": 0.123, "mean_absolute_difference_as_percent_of_the_mean_size": 8.1, "mean_absolute_difference_in_changes_between_members_as_percent_of_their_mean_size": 51.6}, "RPBE against r²SCAN+rVV10": {"on_each_member's_sign": {"agree": 3, "disagree": 0}, "on_each_pair's_order": {"agree": 2, "disagree": 0, "too_close_to_tell": 1}, "mean_difference": -0.02, "mean_absolute_difference_as_percent_of_the_mean_size": 3.9, "mean_absolute_difference_in_changes_between_members_as_percent_of_their_mean_size": 45.2}, "ωB97M-V on a cluster against r²SCAN+rVV10": {"on_each_member's_sign": {"agree": 3, "disagree": 0}, "on_each_pair's_order": {"agree": 3, "disagree": 0}, "mean_difference": 0.0733, "mean_absolute_difference_as_percent_of_the_mean_size": 4.8, "mean_absolute_difference_in_changes_between_members_as_percent_of_their_mean_size": 25.8}}}, {"quantity": "the saddle's energy from the gas, in eV", "methods_and_checks": [{"for": ["-4", "-2", "4"], "about": "Plane-wave PAW DFT on slabs in VASP 6.6.1, with no zero-point terms. A learned potential proposed the structures, r²SCAN+rVV10 converged them, and any other method is a single point on those. Where 17 saddles from the same search were set against experiments, mostly for small molecules on silicon and metals, r²SCAN+rVV10's energy from the gas was off by 0.38 eV on average (70% of their mean size), and too low in 16. Against seven measured activation energies of eliminations from silanes, halodisilanes and germanes in the gas, r²SCAN+rVV10 with zero-point terms was off by 0.18 eV on average (8%), and missed our mark on the changes between like reactions (0.28 eV off, or about 100% of their mean size). On those molecules ωB97M-V (7%) and CCSD(T) (5%) met our marks. The highest step of one atom's removal didn't predict the measured activation energies of eight whole etches of Si and SiO₂, and missed our mark. Three of those, all by halogens or their atoms, had a stage for which no path to a stable product was found, and the other five were off by 0.8 eV on average (about 80%). These checks, and any counts of repeated searches, are from calculations in our DFT code, another code. The quickest 26 of 28 steps that were searched afresh in both codes had the same sort of outcome, though in one a search found only a part of the path. Their r²SCAN+rVV10 barriers and other energies differed by a mean 0.018 eV (under 2%), and by at most 0.05 eV but for two reaction energies (0.13 and 0.28 eV), whose searches probably found different products. The other 2 weren't compared. RPBE has no dispersion term, so can put a state that dispersion binds, as it does a large adsorbed molecule, far too high. The methods' agreement is therefore also counted without it. A value “on a cluster” is a hybrid's on the slab, corrected to the named method on a cluster that is cut from it, and so isn't independent of that hybrid's."}, {"for": ["2"], "about": "Plane-wave PAW DFT on slabs in VASP 6.6.1, with no zero-point terms. A learned potential proposed the structures, r²SCAN+rVV10 converged them, and any other method is a single point on those. Where 17 saddles from the same search were set against experiments, mostly for small molecules on silicon and metals, r²SCAN+rVV10's energy from the gas was off by 0.38 eV on average (70% of their mean size), and too low in 16. Against seven measured activation energies of eliminations from silanes, halodisilanes and germanes in the gas, r²SCAN+rVV10 with zero-point terms was off by 0.18 eV on average (8%), and missed our mark on the changes between like reactions (0.28 eV off, or about 100% of their mean size). On those molecules ωB97M-V (7%) and CCSD(T) (5%) met our marks. The highest step of one atom's removal didn't predict the measured activation energies of eight whole etches of Si and SiO₂, and missed our mark. Three of those, all by halogens or their atoms, had a stage for which no path to a stable product was found, and the other five were off by 0.8 eV on average (about 80%). These checks, and any counts of repeated searches, are from calculations in our DFT code, another code. The quickest 26 of 28 steps that were searched afresh in both codes had the same sort of outcome, though in one a search found only a part of the path. Their r²SCAN+rVV10 barriers and other energies differed by a mean 0.018 eV (under 2%), and by at most 0.05 eV but for two reaction energies (0.13 and 0.28 eV), whose searches probably found different products. The other 2 weren't compared. RPBE has no dispersion term, so can put a state that dispersion binds, as it does a large adsorbed molecule, far too high. The methods' agreement is therefore also counted without it."}], "members": [{"member": "-4", "note": "Its own record lists a doubt. The bond may stay as a dative one, so this is an addition across it.", "r²SCAN+rVV10": -0.01, "CCSD(T) on a cluster": 0.42, "HSE06-D3(BJ)": 0.21, "rev-vdW-DF2": 0.1, "RPBE": 0.99, "ωB97M-V on a cluster": 0.33}, {"member": "-2", "note": "Its own record lists a doubt. The bond may stay as a dative one, so this is an addition across it.", "r²SCAN+rVV10": -0.1, "CCSD(T) on a cluster": 0.34, "HSE06-D3(BJ)": 0.13, "rev-vdW-DF2": 0.01, "RPBE": 0.88, "ωB97M-V on a cluster": 0.25}, {"member": "2", "note": "No path was found. The bond may stay as a dative one, so this is an addition across it."}, {"member": "4", "note": "Only a part of the step has a saddle. The bond may stay as a dative one, so this is an addition across it."}], "agreement": {"margin": 0.03, "all methods but CCSD(T) on a cluster and RPBE and ωB97M-V on a cluster": {"on_each_member's_sign": {"agree": 0, "disagree": 1, "too_close_to_tell": 1}, "on_each_pair's_order": {"agree": 1, "disagree": 0}}, "all methods": {"on_each_member's_sign": {"agree": 0, "disagree": 1, "too_close_to_tell": 1}, "on_each_pair's_order": {"agree": 1, "disagree": 0}}, "HSE06-D3(BJ) against r²SCAN+rVV10": {"on_each_member's_sign": {"agree": 0, "disagree": 1, "too_close_to_tell": 1}, "on_each_pair's_order": {"agree": 1, "disagree": 0}, "mean_difference": 0.225, "mean_absolute_difference_as_percent_of_the_mean_size": 409.1, "mean_absolute_difference_in_changes_between_members_as_percent_of_their_mean_size": 11.1}, "rev-vdW-DF2 against r²SCAN+rVV10": {"on_each_member's_sign": {"agree": 0, "disagree": 0, "too_close_to_tell": 2}, "on_each_pair's_order": {"agree": 1, "disagree": 0}, "mean_difference": 0.11, "mean_absolute_difference_as_percent_of_the_mean_size": 200.0, "mean_absolute_difference_in_changes_between_members_as_percent_of_their_mean_size": 0.0}, "CCSD(T) on a cluster against r²SCAN+rVV10": {"on_each_member's_sign": {"agree": 0, "disagree": 1, "too_close_to_tell": 1}, "on_each_pair's_order": {"agree": 1, "disagree": 0}, "mean_difference": 0.435, "mean_absolute_difference_as_percent_of_the_mean_size": 790.9, "mean_absolute_difference_in_changes_between_members_as_percent_of_their_mean_size": 11.1}, "RPBE against r²SCAN+rVV10": {"on_each_member's_sign": {"agree": 0, "disagree": 1, "too_close_to_tell": 1}, "on_each_pair's_order": {"agree": 1, "disagree": 0}, "mean_difference": 0.99, "mean_absolute_difference_as_percent_of_the_mean_size": 1800.0, "mean_absolute_difference_in_changes_between_members_as_percent_of_their_mean_size": 22.2}, "ωB97M-V on a cluster against r²SCAN+rVV10": {"on_each_member's_sign": {"agree": 0, "disagree": 1, "too_close_to_tell": 1}, "on_each_pair's_order": {"agree": 1, "disagree": 0}, "mean_difference": 0.345, "mean_absolute_difference_as_percent_of_the_mean_size": 627.3, "mean_absolute_difference_in_changes_between_members_as_percent_of_their_mean_size": 11.1}}}, {"quantity": "the adsorption energy, in eV", "methods_and_checks": [{"for": ["-4", "-2", "4"], "about": "Plane-wave PAW DFT on slabs in VASP 6.6.1, with no zero-point terms. A learned potential proposed the structures, r²SCAN+rVV10 converged them, and any other method is a single point on those. Where 17 saddles from the same search were set against experiments, mostly for small molecules on silicon and metals, r²SCAN+rVV10's energy from the gas was off by 0.38 eV on average (70% of their mean size), and too low in 16. Against seven measured activation energies of eliminations from silanes, halodisilanes and germanes in the gas, r²SCAN+rVV10 with zero-point terms was off by 0.18 eV on average (8%), and missed our mark on the changes between like reactions (0.28 eV off, or about 100% of their mean size). On those molecules ωB97M-V (7%) and CCSD(T) (5%) met our marks. The highest step of one atom's removal didn't predict the measured activation energies of eight whole etches of Si and SiO₂, and missed our mark. Three of those, all by halogens or their atoms, had a stage for which no path to a stable product was found, and the other five were off by 0.8 eV on average (about 80%). These checks, and any counts of repeated searches, are from calculations in our DFT code, another code. The quickest 26 of 28 steps that were searched afresh in both codes had the same sort of outcome, though in one a search found only a part of the path. Their r²SCAN+rVV10 barriers and other energies differed by a mean 0.018 eV (under 2%), and by at most 0.05 eV but for two reaction energies (0.13 and 0.28 eV), whose searches probably found different products. The other 2 weren't compared. RPBE has no dispersion term, so can put a state that dispersion binds, as it does a large adsorbed molecule, far too high. The methods' agreement is therefore also counted without it. A value “on a cluster” is a hybrid's on the slab, corrected to the named method on a cluster that is cut from it, and so isn't independent of that hybrid's."}, {"for": ["2"], "about": "Plane-wave PAW DFT on slabs in VASP 6.6.1, with no zero-point terms. A learned potential proposed the structures, r²SCAN+rVV10 converged them, and any other method is a single point on those. Where 17 saddles from the same search were set against experiments, mostly for small molecules on silicon and metals, r²SCAN+rVV10's energy from the gas was off by 0.38 eV on average (70% of their mean size), and too low in 16. Against seven measured activation energies of eliminations from silanes, halodisilanes and germanes in the gas, r²SCAN+rVV10 with zero-point terms was off by 0.18 eV on average (8%), and missed our mark on the changes between like reactions (0.28 eV off, or about 100% of their mean size). On those molecules ωB97M-V (7%) and CCSD(T) (5%) met our marks. The highest step of one atom's removal didn't predict the measured activation energies of eight whole etches of Si and SiO₂, and missed our mark. Three of those, all by halogens or their atoms, had a stage for which no path to a stable product was found, and the other five were off by 0.8 eV on average (about 80%). These checks, and any counts of repeated searches, are from calculations in our DFT code, another code. The quickest 26 of 28 steps that were searched afresh in both codes had the same sort of outcome, though in one a search found only a part of the path. Their r²SCAN+rVV10 barriers and other energies differed by a mean 0.018 eV (under 2%), and by at most 0.05 eV but for two reaction energies (0.13 and 0.28 eV), whose searches probably found different products. The other 2 weren't compared. RPBE has no dispersion term, so can put a state that dispersion binds, as it does a large adsorbed molecule, far too high. The methods' agreement is therefore also counted without it."}], "members": [{"member": "-4", "note": "Its own record lists a doubt. The bond may stay as a dative one, so this is an addition across it.", "r²SCAN+rVV10": -1.47, "CCSD(T) on a cluster": -1.33, "HSE06-D3(BJ)": -1.34, "rev-vdW-DF2": -1.34, "RPBE": -0.62, "ωB97M-V on a cluster": -1.36}, {"member": "-2", "note": "Its own record lists a doubt. The bond may stay as a dative one, so this is an addition across it.", "r²SCAN+rVV10": -1.38, "CCSD(T) on a cluster": -1.2, "HSE06-D3(BJ)": -1.29, "rev-vdW-DF2": -1.28, "RPBE": -0.71, "ωB97M-V on a cluster": -1.25}, {"member": "2", "note": "Its own record lists a doubt. The bond may stay as a dative one, so this is an addition across it.", "r²SCAN+rVV10": -1.27, "HSE06-D3(BJ)": -1.18, "rev-vdW-DF2": -1.16, "RPBE": -0.63}, {"member": "4", "note": "Its own record lists a doubt. The bond may stay as a dative one, so this is an addition across it.", "r²SCAN+rVV10": -1.45, "CCSD(T) on a cluster": -1.28, "HSE06-D3(BJ)": -1.3, "rev-vdW-DF2": -1.3, "RPBE": -0.66, "ωB97M-V on a cluster": -1.3}], "agreement": {"margin": 0.03, "all methods but CCSD(T) on a cluster and RPBE and ωB97M-V on a cluster": {"on_each_member's_sign": {"agree": 4, "disagree": 0}, "on_each_pair's_order": {"agree": 4, "disagree": 0, "too_close_to_tell": 2}}, "all methods": {"on_each_member's_sign": {"agree": 4, "disagree": 0}, "on_each_pair's_order": {"agree": 1, "disagree": 3, "too_close_to_tell": 2}}, "HSE06-D3(BJ) against r²SCAN+rVV10": {"on_each_member's_sign": {"agree": 4, "disagree": 0}, "on_each_pair's_order": {"agree": 4, "disagree": 0, "too_close_to_tell": 2}, "mean_difference": 0.115, "mean_absolute_difference_as_percent_of_the_mean_size": 8.3, "mean_absolute_difference_in_changes_between_members_as_percent_of_their_mean_size": 32.8}, "rev-vdW-DF2 against r²SCAN+rVV10": {"on_each_member's_sign": {"agree": 4, "disagree": 0}, "on_each_pair's_order": {"agree": 4, "disagree": 0, "too_close_to_tell": 2}, "mean_difference": 0.122, "mean_absolute_difference_as_percent_of_the_mean_size": 8.8, "mean_absolute_difference_in_changes_between_members_as_percent_of_their_mean_size": 25.4}, "RPBE against r²SCAN+rVV10": {"on_each_member's_sign": {"agree": 4, "disagree": 0}, "on_each_pair's_order": {"agree": 1, "disagree": 2, "too_close_to_tell": 3}, "mean_difference": 0.737, "mean_absolute_difference_as_percent_of_the_mean_size": 53.0, "mean_absolute_difference_in_changes_between_members_as_percent_of_their_mean_size": 111.9}, "CCSD(T) on a cluster against r²SCAN+rVV10": {"on_each_member's_sign": {"agree": 3, "disagree": 0}, "on_each_pair's_order": {"agree": 2, "disagree": 0, "too_close_to_tell": 1}, "mean_difference": 0.163, "mean_absolute_difference_as_percent_of_the_mean_size": 11.4, "mean_absolute_difference_in_changes_between_members_as_percent_of_their_mean_size": 44.4}, "ωB97M-V on a cluster against r²SCAN+rVV10": {"on_each_member's_sign": {"agree": 3, "disagree": 0}, "on_each_pair's_order": {"agree": 2, "disagree": 0, "too_close_to_tell": 1}, "mean_difference": 0.13, "mean_absolute_difference_as_percent_of_the_mean_size": 9.1, "mean_absolute_difference_in_changes_between_members_as_percent_of_their_mean_size": 44.4}}}, {"quantity": "the reaction energy, in eV", "methods_and_checks": [{"for": ["-4", "-2", "4"], "about": "Plane-wave PAW DFT on slabs in VASP 6.6.1, with no zero-point terms. A learned potential proposed the structures, r²SCAN+rVV10 converged them, and any other method is a single point on those. Where 17 saddles from the same search were set against experiments, mostly for small molecules on silicon and metals, r²SCAN+rVV10's energy from the gas was off by 0.38 eV on average (70% of their mean size), and too low in 16. Against seven measured activation energies of eliminations from silanes, halodisilanes and germanes in the gas, r²SCAN+rVV10 with zero-point terms was off by 0.18 eV on average (8%), and missed our mark on the changes between like reactions (0.28 eV off, or about 100% of their mean size). On those molecules ωB97M-V (7%) and CCSD(T) (5%) met our marks. The highest step of one atom's removal didn't predict the measured activation energies of eight whole etches of Si and SiO₂, and missed our mark. Three of those, all by halogens or their atoms, had a stage for which no path to a stable product was found, and the other five were off by 0.8 eV on average (about 80%). These checks, and any counts of repeated searches, are from calculations in our DFT code, another code. The quickest 26 of 28 steps that were searched afresh in both codes had the same sort of outcome, though in one a search found only a part of the path. Their r²SCAN+rVV10 barriers and other energies differed by a mean 0.018 eV (under 2%), and by at most 0.05 eV but for two reaction energies (0.13 and 0.28 eV), whose searches probably found different products. The other 2 weren't compared. RPBE has no dispersion term, so can put a state that dispersion binds, as it does a large adsorbed molecule, far too high. The methods' agreement is therefore also counted without it. A value “on a cluster” is a hybrid's on the slab, corrected to the named method on a cluster that is cut from it, and so isn't independent of that hybrid's."}, {"for": ["2"], "about": "Plane-wave PAW DFT on slabs in VASP 6.6.1, with no zero-point terms. A learned potential proposed the structures, r²SCAN+rVV10 converged them, and any other method is a single point on those. Where 17 saddles from the same search were set against experiments, mostly for small molecules on silicon and metals, r²SCAN+rVV10's energy from the gas was off by 0.38 eV on average (70% of their mean size), and too low in 16. Against seven measured activation energies of eliminations from silanes, halodisilanes and germanes in the gas, r²SCAN+rVV10 with zero-point terms was off by 0.18 eV on average (8%), and missed our mark on the changes between like reactions (0.28 eV off, or about 100% of their mean size). On those molecules ωB97M-V (7%) and CCSD(T) (5%) met our marks. The highest step of one atom's removal didn't predict the measured activation energies of eight whole etches of Si and SiO₂, and missed our mark. Three of those, all by halogens or their atoms, had a stage for which no path to a stable product was found, and the other five were off by 0.8 eV on average (about 80%). These checks, and any counts of repeated searches, are from calculations in our DFT code, another code. The quickest 26 of 28 steps that were searched afresh in both codes had the same sort of outcome, though in one a search found only a part of the path. Their r²SCAN+rVV10 barriers and other energies differed by a mean 0.018 eV (under 2%), and by at most 0.05 eV but for two reaction energies (0.13 and 0.28 eV), whose searches probably found different products. The other 2 weren't compared. RPBE has no dispersion term, so can put a state that dispersion binds, as it does a large adsorbed molecule, far too high. The methods' agreement is therefore also counted without it."}], "members": [{"member": "-4", "note": "Its own record lists a doubt. The bond may stay as a dative one, so this is an addition across it.", "r²SCAN+rVV10": 0.22, "CCSD(T) on a cluster": 0.45, "HSE06-D3(BJ)": 0.38, "rev-vdW-DF2": 0.3, "RPBE": 0.87, "ωB97M-V on a cluster": 0.38}, {"member": "-2", "note": "Its own record lists a doubt. The bond may stay as a dative one, so this is an addition across it.", "r²SCAN+rVV10": 0.15, "CCSD(T) on a cluster": 0.39, "HSE06-D3(BJ)": 0.31, "rev-vdW-DF2": 0.24, "RPBE": 0.78, "ωB97M-V on a cluster": 0.32}, {"member": "2", "note": "Its own record lists a doubt. The bond may stay as a dative one, so this is an addition across it.", "r²SCAN+rVV10": -0.02, "HSE06-D3(BJ)": 0.14, "rev-vdW-DF2": 0.07, "RPBE": 0.56}, {"member": "4", "note": "Its own record lists a doubt. The bond may stay as a dative one, so this is an addition across it.", "r²SCAN+rVV10": -0.07, "CCSD(T) on a cluster": 0.13, "HSE06-D3(BJ)": 0.09, "rev-vdW-DF2": 0.02, "RPBE": 0.52, "ωB97M-V on a cluster": 0.06}], "agreement": {"margin": 0.03, "all methods but CCSD(T) on a cluster and RPBE and ωB97M-V on a cluster": {"on_each_member's_sign": {"agree": 2, "disagree": 1, "too_close_to_tell": 1}, "on_each_pair's_order": {"agree": 6, "disagree": 0}}, "all methods": {"on_each_member's_sign": {"agree": 2, "disagree": 1, "too_close_to_tell": 1}, "on_each_pair's_order": {"agree": 6, "disagree": 0}}, "HSE06-D3(BJ) against r²SCAN+rVV10": {"on_each_member's_sign": {"agree": 2, "disagree": 1, "too_close_to_tell": 1}, "on_each_pair's_order": {"agree": 6, "disagree": 0}, "mean_difference": 0.16, "mean_absolute_difference_as_percent_of_the_mean_size": 139.1, "mean_absolute_difference_in_changes_between_members_as_percent_of_their_mean_size": 0.0}, "rev-vdW-DF2 against r²SCAN+rVV10": {"on_each_member's_sign": {"agree": 2, "disagree": 0, "too_close_to_tell": 2}, "on_each_pair's_order": {"agree": 6, "disagree": 0}, "mean_difference": 0.0875, "mean_absolute_difference_as_percent_of_the_mean_size": 76.1, "mean_absolute_difference_in_changes_between_members_as_percent_of_their_mean_size": 2.9}, "RPBE against r²SCAN+rVV10": {"on_each_member's_sign": {"agree": 2, "disagree": 1, "too_close_to_tell": 1}, "on_each_pair's_order": {"agree": 6, "disagree": 0}, "mean_difference": 0.613, "mean_absolute_difference_as_percent_of_the_mean_size": 532.6, "mean_absolute_difference_in_changes_between_members_as_percent_of_their_mean_size": 24.0}, "CCSD(T) on a cluster against r²SCAN+rVV10": {"on_each_member's_sign": {"agree": 2, "disagree": 1}, "on_each_pair's_order": {"agree": 3, "disagree": 0}, "mean_difference": 0.223, "mean_absolute_difference_as_percent_of_the_mean_size": 152.3, "mean_absolute_difference_in_changes_between_members_as_percent_of_their_mean_size": 13.8}, "ωB97M-V on a cluster against r²SCAN+rVV10": {"on_each_member's_sign": {"agree": 2, "disagree": 1}, "on_each_pair's_order": {"agree": 3, "disagree": 0}, "mean_difference": 0.153, "mean_absolute_difference_as_percent_of_the_mean_size": 104.5, "mean_absolute_difference_in_changes_between_members_as_percent_of_their_mean_size": 13.8}}}]}